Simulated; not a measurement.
{"formula": "CuAm2(SO4)2(TeO3)2", "space_group": "P-1", "property": "magnetic ground state among collinear orders", "method": {"name": "r²SCAN+U (U = 3 eV on Cu)", "program": "dft", "known_error": "It can choose the wrong order, or give one to a crystal that really has none, and on three antiferromagnets of divalent Cu in our tests, r²SCAN with a U made the strongest coupling 1.3 to 1.9 times the measured one."}, "notes": ["The moments are spins alone, and a site's is that within a sphere whose radius is about 0.4 of its atom's shortest bond.", "A label such as O4 counts that element's sites, in the structure's order.", "The values with spin–orbit coupling rest on a further run, with no atom moved and the spins started along c. All the others leave it out.", "Nearly all the compounds of Am from which the hull is built are copies of like elements' compounds, so a missing competing phase is likelier than usual.", "A partly filled 5f shell has several states in r²SCAN, and a calculation can end in one that is up to 0.1 eV per atom above the lowest, with another gap and another ranking of the magnetic orders. In our tests against measurement, r²SCAN bound trivalent americium too weakly, by about 0.8 eV for each Am atom, and tetravalent by 0.4. So it can make americium divalent where it really isn't.", "The moments on americium are the spins alone, without the orbital moment. In trivalent americium, the usual kind, the orbital moment cancels the spin, so americium may really have no moment.", "r²SCAN puts the filled 5f levels of americium too high and the empty ones too low, so the real gap may be much wider than r²SCAN's, as it was by 1.5 to 2 eV in our tests of three dioxides.", "The ground state's two gaps alone don't show whether spin–orbit coupling has inverted the bands.", "With spin–orbit coupling a gap in r²SCAN+U is usually too narrow, unless the bands are inverted, so it needn't be nearer the real one than the gap without."], "caution": "Some of these results are doubtful; see the notes after them.", "values": {"magnetic_order": "ferrimagnetic", "kind_of_order_is_decided_in_this_method": false, "net_moment_μB_per_formula_unit": 11.0, "magnetisation_T": 0.43, "site_moments_μB": {"Cu": -0.72, "Am": 5.47, "O4": -0.07, "O6": -0.07}, "with_spin_orbit": {"sizes_of_spin_moments_μB": {"Cu": 0.71, "Am": 5.3}, "net_spin_moment_μB_per_formula_unit": 10.69}, "without_it_on_the_same_k_points": {"sizes_of_spin_moments_μB": {"Cu": 0.72, "Am": 5.47}, "net_spin_moment_μB_per_formula_unit": 11.0}, "list_of_orders": [{"order": "spins opposed in all of the Am–Cu pairs at 3.44 Å, all of the Am–Am pairs at 3.90 Å and all of the Cu–Cu pairs at 5.23 Å", "energy_meV_per_magnetic_atom": -2.9}, {"order": "spins opposed in all of the Am–Cu pairs at 3.44 Å, all of the Am–Am pairs at 3.90 Å and none of the Cu–Cu pairs at 5.23 Å", "energy_meV_per_magnetic_atom": -2.7}, {"order": "the ground state's order (spins opposed in all of the Am–Cu pairs at 3.44 Å and none of the Am–Am pairs at 3.90 Å)", "energy_meV_per_magnetic_atom": -2.5}, {"order": "parallel spins", "energy_meV_per_magnetic_atom": 0}]}, "structure": {"cell": {"a": 5.234, "b": 8.061, "c": 8.281, "alpha": 61.58, "beta": 74.49, "gamma": 85.39}, "sites": [["Cu", "1a", 0, 0, 0], ["Am", "2i", 0.0676, 0.2514, 0.5175], ["Te", "2i", 0.4917, 0.7324, 0.1505], ["S", "2i", 0.2563, 0.7472, 0.7561], ["O", "2i", 0.1342, 0.7501, 0.9353], ["O", "2i", 0.1441, 0.5893, 0.7465], ["O", "2i", 0.1943, 0.9212, 0.5925], ["O", "2i", 0.2553, 0.9265, 0.1523], ["O", "2i", 0.2667, 0.5623, 0.3868], ["O", "2i", 0.2683, 0.1848, 0.7644], ["O", "2i", 0.4547, 0.2683, 0.2693]], "relaxed_in": "r²SCAN+U (U = 3 eV on Cu)", "starting_structure": "a guess, made by putting other elements into another crystal's structure, with its cell estimated from like compounds, by learned potentials and a fit to DFT's volumes"}, "ground_state": {"method": "r²SCAN+U", "program": "dft", "energy_above_hull_meV_per_atom": 0}, "notes_on_the_results": {"notes": ["By their coarse meshes of k-points, the list's energies can be several meV off.", "The magnetic order is undecided, since the lowest states are too close to rank with confidence. One of them has opposed spins and no net moment, and the values are for another. Spins are opposed in all of the Am–Cu pairs at 3.44 Å and in none of the Am–Am pairs at 3.90 Å.", "No state is clearly lower than this one, of those found from 17 collinear starts. The list's distances and energies, per Cu or Am atom, are from rougher runs with fewer k-points, on the structure relaxed from parallel spins. With the full k-points, and relaxed only where that promised a gain, this state lies 2.5 meV per Cu or Am atom below parallel spins. Relaxing this order promised next to no gain, so its structure is the one to which the parallel start relaxed. The gap depends on the order: in r²SCAN+U and on the same k-points, another state, with opposed spins and no net moment, has a gap that is 0.09 eV wider. The list leaves out further states, from −2.4 up.", "The electrons with a U may settle in several states, and this is the lowest that a search found in this cell."]}}